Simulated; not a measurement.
{"formula": "Ba3Sr4O7", "space_group": "Immm", "property": "Seebeck coefficient against doping and temperature", "of": {"carriers": "electrons"}, "method": {"name": "Boltzmann equation at a constant relaxation time, on r²SCAN's bands with spin–orbit coupling", "program": "The DFT code and BoltzTraP2 26.3.1", "known_error": "In our only tests with gaps over 1 eV in r²SCAN, on three oxides and TiCoSb, whose gaps reach 2.2 eV, it fell short of all 14 measured coefficients, typically by a third. Our checks add no k-points between the lines that a note describes, so a value can occasionally be off by several times what they show, above all where many bands cross near an edge, as in a supercell."}, "notes": ["Each mass is that of one parabolic band with as many electrons and the same conductivity or Seebeck coefficient.", "The values without an axis are for grains of all orientations side by side.", "While one sign of carrier conducts, the coefficient depends on how the relaxation time changes with energy, and not on its length. The second set of values has scattering in proportion to the density of states, which in doped crystals missed measurements by more, nearly always falling short, and sometimes had the wrong sign.", "Doping only moves the Fermi level in the static crystal's bands, which is crude at 10²¹ per cm³. Phonon drag and polarons are left out, and whether the crystal can be so doped or so heated isn't calculated.", "The remaining notes are on the crystal's structure and ground state.", "The gap in r²SCAN is typically 20 to 30% too narrow, by our tests."], "values": {"net_doping_per_cm3": [1e+18, 1e+19, 1e+20, 1e+21], "seebeck_coefficient_microvolt_per_K": {"300 K": [-520, -323, -136, -36], "600 K": [-600, -402, -209, -69], "900 K": [-652, -454, -259, -98]}, "seebeck_coefficient_with_scattering_by_density_of_states_microvolt_per_K": {"300 K": [-493, -298, -119, -20], "600 K": [-569, -371, -177, -39], "900 K": [-610, -412, -217, -61]}, "seebeck_coefficient_by_axis_microvolt_per_K": {"a": {"300 K": [-522, -324, -137, -34], "600 K": [-600, -402, -208, -67], "900 K": [-650, -452, -257, -98]}, "b": {"300 K": [-522, -324, -133, -36], "600 K": [-595, -397, -204, -70], "900 K": [-647, -449, -254, -100]}, "c": {"300 K": [-514, -318, -139, -41], "600 K": [-609, -412, -222, -71], "900 K": [-665, -467, -272, -97]}}, "conductivity_over_relaxation_time_1e18_per_ohm_m_s": {"300 K": [0.046, 0.46, 4.5, 46], "600 K": [0.045, 0.45, 4.5, 45], "900 K": [0.045, 0.45, 4.5, 44]}, "conductivity_over_relaxation_time_by_axis_1e18_per_ohm_m_s": {"a": {"300 K": [0.056, 0.56, 5.6, 54], "600 K": [0.056, 0.56, 5.6, 54], "900 K": [0.056, 0.56, 5.5, 53]}, "b": {"300 K": [0.054, 0.54, 5.3, 48], "600 K": [0.052, 0.52, 5.1, 48], "900 K": [0.051, 0.51, 5.0, 48]}, "c": {"300 K": [0.027, 0.27, 2.6, 35], "600 K": [0.027, 0.27, 2.8, 34], "900 K": [0.029, 0.29, 2.9, 32]}}, "fermi_level_above_the_conduction_band_bottom_eV": {"300 K": [-0.09, -0.03, 0.05, 0.31], "600 K": [-0.24, -0.11, 0.02, 0.31], "900 K": [-0.4, -0.22, -0.02, 0.29]}, "conductivity_mass_in_electron_masses": {"300 K": [0.62, 0.62, 0.63, 0.62], "600 K": [0.62, 0.63, 0.63, 0.63], "900 K": [0.63, 0.63, 0.63, 0.64]}, "seebeck_mass_in_electron_masses": {"300 K": [1.2, 1.2, 1.1, 1.2], "600 K": [1.1, 1.1, 1.1, 1.2], "900 K": [1.1, 1.1, 1.1, 1.2]}, "highest_power_factor_over_relaxation_time_1e10_W_per_m_K2_s": {"300 K": 8.4, "600 K": 23, "900 K": 44}, "doping_at_that_power_factor_per_cm3": {"300 K": 8e+19, "600 K": 5e+20, "900 K": 7e+20}, "seebeck_coefficient_at_that_power_factor_microvolt_per_K": {"300 K": -153, "600 K": -99, "900 K": -123}, "with_a_coefficient_of_at_least_100_microvolt_per_K": {"highest_power_factor_over_relaxation_time_1e10_W_per_m_K2_s": {"600 K": 23}, "doping_at_that_power_factor_per_cm3": {"600 K": 5e+20}, "seebeck_coefficient_at_that_power_factor_microvolt_per_K": {"600 K": -101}}, "gap_of_these_bands_eV": 2.81}, "structure": {"cell": {"a": 3.763, "b": 5.336, "c": 26.466}, "sites": [["Ba", "2a", 0, 0, 0], ["Ba", "4i", 0, 0, 0.1451], ["Sr", "4i", 0, 0, 0.2852], ["Sr", "4i", 0, 0, 0.4282], ["O", "2d", 0.5, 0, 0.5], ["O", "4j", 0.5, 0, 0.0735], ["O", "4j", 0.5, 0, 0.2221], ["O", "4j", 0.5, 0, 0.3597]], "relaxed_in": "r²SCAN", "starting_structure": "a calculated one from the Materials Project"}, "ground_state": {"method": "r²SCAN", "program": "dft", "energy_above_hull_meV_per_atom": 36, "magnetic_order": "none"}, "notes_on_the_results": {"notes": ["The bands have a gap of 2.81 eV, against a gap of 2.88 eV without spin–orbit coupling.", "The sums count the calculated bands' states within 1.2 eV of the band edges, with BoltzTraP2's limit on the Fermi function's argument (fd._FD_XMAX) set to 60. For the second set, our script finds the mean squared velocity at each energy in bins of 0.005 meV, on up to eight randomly shifted k-meshes.", "BoltzTraP2 interpolated the bands from 736 k-points that symmetry leaves distinct, and misses further points near the edges by about 1 meV. The crystal's lattice planes lie up to 13.2 Å apart, so each k-point near a band edge was put on a line of 16 across the zone, at right angles to those planes. As a check, the sums were repeated with lines of half as many, and with a Fourier series that is smoother from one line to the next, each time with other random shifts. That changes the given tables of Seebeck coefficients and conductivities by 1% or less, with a coefficient's size taken as at least 86 μV/K and at most 500.", "The highest power factor is sought among the dopings of 10¹⁷ to 10²¹ per cm³ that give the coefficient the carriers' own sign, and leave the Fermi level within 0.5 eV of the gap. At 600 K its coefficient is under 100 μV/K in size, so the carriers' own conduction of heat would leave a poor thermoelectric."]}, "run_times": {"this_property": ["r²SCAN+SOC single point with band energies, 6 runs (14 atoms, 48 k-points): from 24 s (bands at 40 k-points) to 2.1 min (bands at 184 k-points) on 16 vCPUs, summing to 5.8 min.", "BoltzTraP2, band interpolation and Boltzmann transport, 3 runs (14 atoms, 20 bands): from 31 s (394 irreducible k-points) to 42 s (736 irreducible k-points) on 4 vCPUs (AMD EPYC), summing to 1.9 min.", "Together these used 1.7 vCPU-hours."]}}